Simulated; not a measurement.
{"formula": "CsMnPO3F3", "space_group": "P2_1", "property": "spontaneous polarisation and its reversal", "method": {"name": "r²SCAN+U (U = 1.7 eV on Mn), by the Berry phase along a path from a relaxed non-polar structure, at 0 K", "program": "The DFT code, with our own scripts for that structure, the path, the branch and the barrier", "known_error": "In our tests on 22 ferroelectric phases, the polarisation at 0 K was typically 28% from the one measured at finite temperature and usually too high, by half or more in all five with barriers under 5 meV per atom. At worst it was 6.6 times the measured one in SrBi₂Ta₂O₉ and 3.5 times in Sn₂P₂S₆, or 1.9 and 2.3 times other published values, which we took up only after seeing those misses. No measurement tests the barrier or the field."}, "notes": ["The polarisation is the change from the reference, a non-polar structure halfway to the reversed crystal, on the one branch that the Berry phase follows over 7 points of a path from there to the crystal, which are interpolated and not relaxed. It is the charge that this route carries, and one that moves other atoms, or turns whole molecules, can give another size or the opposite sign.", "The reference is the top of the path. Another route could be easier.", "References were sought only in the crystal's primitive cell. An antipolar order that needs a larger cell wasn't tried, and could lie far lower, even below the crystal.", "The remaining notes are on the crystal's structure and ground state.", "In our tests on oxides, the gap in r²SCAN with a U missed measured ones by 0.5 eV on average, and was about as often too wide as too narrow.", "r²SCAN+U can choose the wrong magnetic order, or give one to a crystal that really has none."], "caution": "Some of these results are doubtful; see the notes after them.", "structure": {"cell": {"a": 7.595, "b": 9.949, "c": 7.667, "beta": 100.17}, "sites": [["Cs", "2a", 0.2345, 0, 0.2896], ["Cs", "2a", 0.2576, 0.2478, 0.7848], ["Mn", "2a", 0.0228, 0.8708, 0.7655], ["Mn", "2a", 0.2624, 0.6295, 0.4646], ["P", "2a", 0.1641, 0.632, 0.0518], ["P", "2a", 0.3959, 0.3523, 0.3598], ["O", "2a", 0.0394, 0.7115, 0.9119], ["O", "2a", 0.114, 0.4861, 0.0507], ["O", "2a", 0.1784, 0.7034, 0.2308], ["O", "2a", 0.2045, 0.3045, 0.357], ["O", "2a", 0.4156, 0.5046, 0.3656], ["O", "2a", 0.4782, 0.7773, 0.5017], ["F", "2a", 0.0036, 0.5151, 0.3972], ["F", "2a", 0.1259, 0.7594, 0.5583], ["F", "2a", 0.2337, 0.9386, 0.8778], ["F", "2a", 0.3176, 0.5404, 0.6736], ["F", "2a", 0.3559, 0.6426, 0.0067], ["F", "2a", 0.4404, 0.3103, 0.1759]], "relaxed_in": "r²SCAN+U (U = 1.7 eV on Mn)", "starting_structure": "a measured one from the Crystallography Open Database"}, "values": {"spontaneous_polarisation_μC_per_cm2": 1.1, "switching_barrier_upper_bound_meV_per_atom": 6.6, "polar_well_depth_upper_bound_meV_per_atom": null, "ideal_switching_field_upper_bound_MV_per_cm": null, "its_components_along_the_axes_μC_per_cm2": {"b": -1.1}, "quanta_between_branches_μC_per_cm2": {"b": 28.0}, "shifts_along_the_polarisation_Å": {"Cs1": -0.07, "Cs2": -0.05, "Mn1": -0.05, "Mn2": -0.09, "P1": 0.01, "P2": 0.0, "O1": 0.0, "O2": -0.02, "O3": -0.1, "O4": -0.12, "O5": -0.03, "O6": -0.03, "F1": -0.22, "F2": -0.17, "F3": 0.05, "F4": 0.01, "F5": 0.14, "F6": 0.19}, "reference_band_gap_eV": 1.56, "reference_energy_above_the_crystal_meV_per_atom": null, "reference_structure": {"space_group": "C222_1", "cell": {"a": 9.803, "b": 11.607, "c": 10.027}, "sites": [["Cs", "4a", 0.2325, 0, 0], ["Cs", "4b", 0, 0.7241, 0.25], ["Mn", "8c", 0.1283, 0.367, 0.1227], ["P", "8c", 0.1333, 0.2144, 0.3901], ["O", "8c", 0.0349, 0.3031, 0.4505], ["O", "8c", 0.1521, 0.2257, 0.2409], ["O", "8c", 0.2361, 0.2851, 0.9684], ["F", "4a", 0.6023, 0, 0], ["F", "4b", 0, 0.4532, 0.25], ["F", "8c", 0.0618, 0.096, 0.4137], ["F", "8c", 0.2237, 0.0713, 0.7009]]}}, "ground_state": {"method": "r²SCAN+U", "program": "dft", "energy_above_hull_meV_per_atom": 0, "magnetic_order": "antiferromagnetic", "kind_of_order_is_decided_in_this_method": false}, "notes_on_the_results": {"notes": ["Those differ slightly, which adds to the error of any difference between the runs, and can by itself fail a check.", "Relaxed with its symmetry held, the reference came out 6.6 meV per atom above the crystal. It is given with its own axes, origin and order of sites.", "The shifts of the crystal's sites run from the reference to the crystal, and are measured from the mean of the F atoms. The largest shift in any direction is 0.54 Å, of F.", "The ideal field, which is too unsure to be given as a value, came out as 92.1 MV/cm, from the path's steepest slope of the energy against the polarisation, with the whole crystal turning over at once. Real crystals switch at far lower fields, by moving the walls between domains, if they don't break down first.", "The path has a gap at every point that was calculated.", "With a U this crystal's electrons have several states, which weren't searched again in the reference. That could therefore lie lower, so its energy, the well's depth and the field aren't given as values. Where a reference slides back into the crystal, it is relaxed again from a symmetric filling of the orbitals, which can leave it tens of meV per atom too high.", "The remaining notes are on the crystal's structure and ground state.", "The magnetic order is undecided, since the lowest states are too close to rank with confidence.", "The gap depends on the order: in r²SCAN+U and on the same k-points, another state, with a net moment of 4.0 μB per formula unit, has a gap that is 0.22 eV narrower."]}, "run_times": {"this_property": ["r²SCAN+U relaxation (36 atoms, 16 k-points, spin-polarised, 9 steps): 68 s on 16 vCPUs (AMD EPYC).", "r²SCAN+U single point (36 atoms, 72 k-points, spin-polarised): 93 s on 16 vCPUs (AMD EPYC).", "r²SCAN+U single point with band energies, 2 runs (36 atoms, 72 k-points, spin-polarised): 95 s (bands at 7 k-points) and 3.0 min (bands at 88 k-points) on 16 vCPUs (AMD EPYC).", "r²SCAN+U single point with Berry-phase polarisation, 2 runs (36 atoms, 48 k-points, spin-polarised): 5.0 to 6.7 min each on 16 vCPUs (AMD EPYC).", "r²SCAN+U single point with Berry-phase polarisation, 5 runs (36 atoms, 48 k-points, spin-polarised): 53 to 69 s each on 16 vCPUs (AMD EPYC), summing to 5.2 min.", "Together these used 6.4 vCPU-hours."]}}